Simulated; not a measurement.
{"formula": "K4ZnAs2", "space_group": "R-3m", "property": "point defect", "of": {"defect": "Al on Zn's site"}, "method": {"name": "DD-RSH-CAM supercell at one k-point, with the atoms held where r²SCAN+rVV10 left them after a search in PBEsol, and corrected for its size", "program": "VASP 6.6.1, with our DFT code for the band gap and the permittivities, and pydefect 0.10.1 for the correction", "known_error": "Seventeen donors' levels were 0.19 eV from measured ones on average, but the six deeper than 0.1 eV were 0.4 off and the worst 1.7."}, "notes": ["Charges from +1 to −1 were calculated, in a supercell of 56 atoms whose images lie 11.4 Å apart. There, at one mean-value k-point, away from Γ, VASP relaxed eight defect structures with PBEsol, and then, with r²SCAN+rVV10, the best at each charge that the defect held. A relaxation stops, often at its first step in the second functional, once it is predicted to gain under 4 meV more in the first or 8 meV in the second, and that gain is counted. One that runs out of steps may have up to 50 meV left. The size correction (after Kumagai and Oba) uses a static permittivity of 6.4 to 10.3 by axis.", "Only the nearest neighbours are listed, so longer bonds may be left out.", "The remaining notes are on the crystal's structure and ground state.", "The gap in r²SCAN+rVV10 is typically 20 to 30% too narrow, by our tests."], "caution": "Some of these results are doubtful; see the notes after them.", "structure": {"cell": {"a": 5.69, "c": 26.706}, "sites": [["K", "6c", 0, 0, 0.2085], ["K", "6c", 0, 0, 0.3829], ["Zn", "3a", 0, 0, 0], ["As", "6c", 0, 0, 0.0854]], "relaxed_in": "r²SCAN+rVV10", "starting_structure": "a measured one from the Crystallography Open Database"}, "values": {"host_band_gap_eV": 2.08, "stable_charges": [1, 0], "transition_levels": [{"charges": "+1/0", "above_valence_band_eV": null, "below_conduction_band_eV": null}]}, "ground_state": {"method": "r²SCAN+rVV10", "program": "our DFT code", "energy_above_hull_meV_per_atom": 0, "magnetic_order": "none"}, "notes_on_the_results": {"notes": ["VASP then ran DD-RSH-CAM on three of the defect's structures and on the perfect cell, with the atoms held. Those are the states that were stable in r²SCAN or might become so, and the hybrid hasn't tested any other charge. The valence-band top is the perfect cell's highest level, moved by r²SCAN's step from its k-point to the true top, and the gap of 2.1 eV is DD-RSH-CAM's by our DFT code. DD-RSH-CAM's share of exact exchange falls from 100% at short range to 22% at long range, which is the inverse of the crystal's electronic permittivity, and is half way between at 0.5 Å.", "A carrier that is widely spread in r²SCAN isn't shown to be localised in the hybrid. In so small a cell its exchange with itself and the size correction then make its level too deep, so that isn't settled.", "As the Fermi level rises through the gap, the defect's charge goes from +1 to 0. (+1/0) isn't settled, and came out 1.61 eV above the valence-band top and 0.47 eV below the conduction-band bottom. No negative state was found to be stable in the gap (though the crossing (0/−1) lies only 0.28 eV inside the conduction band).", "Counting from the valence-band top, the study from r²SCAN+rVV10's energies, in HSE06's gap of 1.4 eV, has (+1/0) not settled.", "At a charge of +1, it has 2 As at 2.26 Å, where Zn had 2 As at 2.28 Å. At a charge of 0, with one unpaired electron and 69% of the atoms' spin on two As, one Al and one K, it has 2 As at 2.34 Å, where Zn had 2 As at 2.28 Å, and lies 0.5 Å off the site.", "At a charge of 0 the structure wasn't relaxed in the hybrid, and may spread the electron too far in so polar a crystal, so its level may be deeper."]}, "run_times": {"this_property": ["Our DFT code, r²SCAN DFPT permittivity and Born charges with their ground state (7 atoms, 108 k-points, further k-points of its own for the field's response): 25 s on 16 vCPUs (AMD EPYC).", "Our DFT code, RPA@r²SCAN dielectric matrix at one q-point with its ground state (7 atoms, 4 k-points, 1,041 empty bands, 150 eV screening cutoff): 19 s on 16 vCPUs (AMD EPYC).", "Our DFT code, DD-RSH-CAM single point (7 atoms, 64 k-points): 53 s on 16 vCPUs (AMD EPYC).", "Our DFT code, r²SCAN single point, 2 runs (7 atoms): 5 s (32 k-points) and 8 s (196 k-points) on 4 vCPUs (AMD EPYC).", "Our DFT code, r²SCAN single point with band energies, 3 runs (7 atoms, 32 k-points): from 6 s (bands at 12 k-points) to 10 s (bands at 47 k-points) on 4 vCPUs (AMD EPYC), summing to 23 s.", "Our DFT code, HSE06 single point (7 atoms, 64 k-points): 46 s on 16 vCPUs (AMD EPYC).", "Our DFT code, r²SCAN single point with band energies (7 atoms, 108 k-points, bands at 4 k-points): 6 s on 4 vCPUs (AMD EPYC).", "Our DFT code, r²SCAN DFPT Γ-point phonons, permittivity and Born charges with their ground state (7 atoms, 108 k-points, further k-points of its own for the field's response): 30 s on 16 vCPUs (AMD EPYC).", "pydefect, finite-size charge corrections, 14 runs: 2 to 4 s each on 4 vCPUs, summing to 36 s.", "Its runs, timed or not, include those on the perfect crystal, and the semilocal search for the defect's structures."]}}